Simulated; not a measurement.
{"reaction": "[Rh(NH₃)(H₂O)₅]³⁺ ⇌ [Rh(NH₃)(OH)(H₂O)₄]²⁺ + H⁺", "what": "Loss of a proton from Rh(III) with 1 × ammonia, at a net charge of +3", "ligand": {"name": "ammonia", "as_a_neutral_molecule": "NH₃", "SMILES_without_its_movable_protons,_and_with_its_donors_numbered": "[NH3:1]"}, "about": "An equilibrium in water at 25 °C and infinite dilution, of the sort that decides what wet etches, cleans and polishes dissolve and keep in solution. A complex here has one central atom, and is given in its lowest form found, with whatever number of bound waters that has. Ions and ligands are crossed to fill series, so many of these species would really precipitate, polymerise or react further, or form too slowly to be seen, and none of that is considered.", "series": ["Loss of a proton from M(III) with 1 × ammonia, at a net charge of +3", "Loss of a proton from Rh(III) with 1 × L, at a net charge of +3", "Loss of a proton from Rh(III) with n × ammonia, at a net charge of +3", "Loss of a proton from Rh(III) with 1 × ammonia, at a net charge of q"], "method": {"solvent": "There are two models of the water, both inside a continuum. The fuller one gives each solute 12 explicit outer waters, beyond any that are bound to its centre. The other has no outer waters. The continuum has no hydrogen bonds, and hydrates small or highly charged ions too weakly, so without outer waters a reaction that neutralises charge is often too favourable by many powers of ten.", "structures": "The learned potential OrbMol-v2, with a cheap continuum and corrections from DFT, searched the number of bound waters, the donors, the protons' places, the shape and the conformation. The lowest forms were then relaxed in B3LYP-D4 by PySCF, in C-PCM water with SMD's radii, with def2-SVP on H to F, def2-TZVP on heavier atoms (less the main groups' f functions), and diffuse functions on N, chalcogens and halogens. They were ranked by their free energy in ωB97M-V, the main method, less 8 kJ/mol for each bound water, which is our estimate of its gain from outer waters. The lowest was given outer waters, as were any close second and any likely form with one or two more bound waters, which may last only among outer ones. The lowest of those was then taken, by that method and the potential's vibrations, or by DFT's own where those were in doubt. It's used in every method. The model with no outer waters uses the form from which that cluster was begun, which needn't be its own lowest. Except under its clusters, a species is described below as it is with no outer waters.", "outer_waters": "The learned potential searched about 250 arrangements of the outer waters on that form, and B3LYP-D4 relaxed the whole of the likeliest cluster in which the solute keeps its protons and ligands. Its vibrations are from one-sided differences of DFT's forces, less the potential's estimate of their anharmonic error. A solute X has the chemical potential of X(H₂O)₁₂, less that of (H₂O)₁₂ at a twelfth of the liquid's concentration. One minimum so stands for the liquid's many arrangements. Bound waters may come off as it relaxes, which leaves more than 12 outer ones, and those further ones are subtracted at water's own chemical potential. The solute's conformation isn't searched again among the waters, so it may keep an inner hydrogen bond that they would really open. A free ligand, or an ion with only water's ligands, usually has the mean of two or three independent searches. Any CCSD(T) value with outer waters is ωB97M-V's, plus what CCSD(T) changes in the reaction without them, in which each proton is for this counted as H₃O⁺ less H₂O. There is none if a species has another form among the waters.", "free_energies": "All methods share the terms for nuclear motion: a rigid rotor with B3LYP-D4's unscaled harmonic vibrations, from differences of its forces, with Grimme's free-rotor entropy for modes under about 100 cm⁻¹. Small imaginary wavenumbers, which waters' nearly free turns often give, count as real. The terms include the spin's multiplicity and the symmetry number, which for a complex and its clusters is that of its donors on the nearest ideal polyhedron, halved if it's chiral and its ligand isn't. A linear complex has the whole molecule's, if that is larger. Other forms, conformers and orbital degeneracy aren't counted. Solutes are at 1 mol/L, and water is the pure liquid.", "energies": "Final energies are single points by PySCF, in the def2-TZVPD basis with density fitting, in SMD's continuum of water at 25 °C, with SMD18's radii for Br and I and at least 2 Å for each metal. Elements past Kr have def2's scalar-relativistic core potentials, and there is no other relativity, no spin–orbit coupling and no counterpoise correction. The second continuum is C-PCM, with 1.2 times the van der Waals radii (1.32 Å for H, and at least 2.4 Å for metals) and no surface tensions. The values in a vacuum are on the same structures. There most ions with two or more negative charges don't bind their last electrons, which only the basis holds in. CCSD(T) is a composite estimate of its basis limit in a vacuum, with ωB97M-V's solvation energy added: Hartree–Fock in quadruple zeta, MP2's correlation extrapolated from triple and quadruple zeta (both by PySCF), and Psi4's DLPNO-CCSD(T) less its local MP2 in triple zeta, with its normal cut-offs, but for a tight one on pairs and looser ones on triples. The bases are jun-cc-pV(n+d)Z for H, B to F and Al to Cl, cc-pwCVnZ for the d block, and aug-cc-pwCVnZ less its highest diffuse shell for the heavier p block, with core potentials from Cu on. The d block's outer cores and the heavier p block's d shells are correlated, and other cores are frozen. On 14 small reactions of ours, the local approximation was 0.014 eV (0.6% of their mean size) from canonical CCSD(T) on average, and at most 0.04 eV (3%), and bound every complex a little too weakly.", "water": "With outer waters, a water molecule's chemical potential is the step from (H₂O)₁₂ to (H₂O)₁₃, by the means of about 16 searches of each. Without them, it's that of one molecule in the continuum, at 55.34 mol/L.", "protons": "With outer waters, the proton's chemical potential is calculated, as the step from (H₂O)₁₂ to H⁺(H₂O)₁₂. Without them it isn't calculated: its hydration free energy is −1112.5 kJ/mol, which Tissandier and colleagues derived from measurements (as given by Kelly, Cramer and Truhlar, J. Phys. Chem. B 111, 408).", "properties": "Charges, spins and Wiberg's bond orders are of ωB97M-V's orbitals in SMD, in intrinsic atomic orbitals that are built on the free atoms' Hartree–Fock orbitals. The frontier levels are that calculation's too, where the lowest empty one is often a diffuse state, and the dipole is about the centre of mass.", "tests": "Of 464 species that were searched again with twice the starts, 13 came out over 14 kJ/mol lower with outer waters, which is 2.5 powers of ten in a constant, and 13 as much higher. The largest fall was 25 kJ/mol. Of 925 searches of outer waters on ions that had several, 1 ended over 25 kJ/mol above their middle one, or the lower of two. Such a stray is left out, but wouldn't be noticed in a complex with a ligand, which nearly always has only one. In 189 reactions with no outer waters, ωB97M-V/def2-QZVPPD was 2.9 kJ/mol from the main method on average (4.2% of their free energies' mean size). In 189 reactions with no outer waters, ωB97M-V by Psi4 was 0.9 kJ/mol from the main method on average (1.3% of their free energies' mean size).", "runs": "The runs below include those on rival forms, whose warnings needn't apply to the forms that are used."}, "results": [{"model": "with 12 outer waters", "equation": "[Rh(NH₃)(H₂O)₅]³⁺ ⇌ [Rh(NH₃)(OH)(H₂O)₄]²⁺ + H⁺", "known_error": "Against 183 pKa values of complexes and oxoacids that were measured, or follow from measured constants, ωB97M-V's values with 12 outer waters were 1.6 powers of ten off on average (26% of their mean size), with a mean error of −0.3. The other methods' average misses were: PBE0-D3(BJ) 2.2, r²SCAN-D4 2.6, CCSD(T) 2.1 (on 81). Between like-charged cases that differ only in the ion or the ligand, the 1548 changes were off by 55% of their measured mean size, and 90% of the 1221 of a power of ten or more had the right sign. Within one oxidation state, the 563 changes were off by 80% of their measured mean size, and 85% of the 362 of a power of ten or more had the right sign. The check of ωB97M-V, whose marks were 2 powers of ten, 50% and 85%, was missed. For the 15 with this case's charges, the mean error was −0.6, with a standard deviation of 1.4. Too few have this ion or this ligand to give an error for those.", "scatter": "Independent searches of one solute's outer waters scatter by about 6 kJ/mol, which here is a standard deviation of about 1.4 in the value.", "pKa": {"ωB97M-V": 0.8, "PBE0-D3(BJ)": 0.1, "r²SCAN-D4": -0.7, "CCSD(T)": -0.7}, "agreement": "The 4 methods differ in sign, and span 1.5. They share the structures and the model of the water, whose errors aren't in that spread."}, {"model": "with no outer waters", "equation": "[Rh(NH₃)(H₂O)₅]³⁺ ⇌ [Rh(NH₃)(OH)(H₂O)₄]²⁺ + H⁺", "known_error": "Against 184 pKa values of complexes and oxoacids that were measured, or follow from measured constants, ωB97M-V's values with no outer waters were 3.7 powers of ten off on average (61% of their mean size), with a mean error of −1.6. The other methods' average misses were: PBE0-D3(BJ) 3.7, r²SCAN-D4 3.6, LC-ωPBE-D3(BJ) 3.8, CCSD(T) 4.3 (on 98). Between like-charged cases that differ only in the ion or the ligand, the 1583 changes were off by 91% of their measured mean size, and 87% of the 1256 of a power of ten or more had the right sign. Within one oxidation state, the 564 changes were off by 118% of their measured mean size, and 85% of the 363 of a power of ten or more had the right sign. The check of ωB97M-V, whose marks were 2 powers of ten, 50% and 85%, was missed. For the 15 with this case's charges, the mean error was −6.8, with a standard deviation of 3.8. Too few have this ion or this ligand to give an error for those.", "pKa": {"ωB97M-V": -4.9, "PBE0-D3(BJ)": -2.7, "r²SCAN-D4": -4.3, "LC-ωPBE-D3(BJ)": -1.9, "CCSD(T)": -4.7}, "agreement": "The 5 methods agree in sign, and span 3.0, or 61% of ωB97M-V's value. They share the structures and the model of the water, whose errors aren't in that spread.", "in_another_continuum": {"ωB97M-V in C-PCM": -11.9}}], "free_energy's_parts_kJ_per_mol": {"ωB97M-V energy in a vacuum": 130.4, "ωB97M-V SMD solvation": 1019.9, "the protons' cited hydration": -1112.5, "B3LYP-D4 nuclear motion, with spin and symmetry": -65.7, "total with no outer waters": -28.0, "ωB97M-V change to the model with outer waters": 32.6, "total with 12 outer waters": 4.7}, "species": [{"species": "[Rh(NH₃)(H₂O)₅]³⁺", "spin": "singlet", "spins_tried": ["singlet"], "coordination_number": 6, "shape": "octahedral", "opposite_each_other": ["H₂O and H₂O", "H₂O and H₂O", "H₂O and NH₃"], "bonds_to_the_centre": [{"donor": "NH₃", "B3LYP-D4_lengths_Å": [2.025], "ωB97M-V_bond_orders": [0.54]}, {"donor": "H₂O", "B3LYP-D4_lengths_Å": [2.044, 2.045, 2.047, 2.047, 2.096], "ωB97M-V_bond_orders": [0.36, 0.37, 0.36, 0.36, 0.28]}], "ωB97M-V_charges_e": {"Rh": 1.4, "NH₃": 0.4, "H₂O, on average": 0.24}, "most_positive_proton": {"on": "O", "ωB97M-V_charge_e": 0.457, "B3LYP-D4_bond_length_Å": 0.976}, "ωB97M-V_levels_eV": {"highest filled": -11.783, "lowest empty": -0.661}, "ωB97M-V_dipole_D": 1.37, "ωB97M-V_SMD_solvation_energy_kJ_per_mol": -1978.5, "CCSD_T1_diagnostic": 0.0167, "B3LYP-D4_zero_point_energy_kJ_per_mol": 448.9, "symmetry_number": 4, "searched": {"relaxations by the learned potential": 132, "constitutions ranked by DFT": 2, "forms that DFT began to relax": 6}, "B3LYP-D4_harmonic_wavenumbers_cm⁻¹": "49 88 138 141 161 170 174 180 194 206 211 224 240 244 256 417 461 468 473 473 531 617 674 678 688 709 777 827 838 851 864 886 920 1323 1568 1574 1594 1606 1608 1608 1621 3419 3529 3530 3682 3683 3688 3690 3704 3753 3753 3754 3757 3777", "B3LYP-D4_atoms_Å": "Rh 0.000 0.000 0.000; N -1.518 1.087 0.784; H -2.079 0.530 1.438; H -1.175 1.911 1.292; H -2.143 1.420 0.040; O -1.321 -1.521 -0.346; O 1.290 1.549 0.357; O 1.598 -1.080 -0.820; O -0.422 0.821 -1.827; O 0.430 -0.853 1.808; H -0.321 -1.336 2.200; H 1.371 1.797 1.297; H 1.837 -1.871 -0.304; H -0.880 -2.344 -0.629; H -0.427 0.166 -2.551; H 0.726 -0.217 2.487; H 0.218 1.509 -2.092; H -1.981 -1.319 -1.036; H 2.196 1.350 0.054; H 1.436 -1.391 -1.729", "its_clusters_with_outer_waters": [{"hydrogen_bonds_given_to_the_outer_waters": 10, "hydrogen_bonds_taken_from_them": 1, "ωB97M-V_charge_on_them_e": 0.89, "B3LYP-D4_bonds_to_the_centre_Å": {"NH₃": [2.033], "H₂O": [2.041, 2.05, 2.052, 2.06, 2.09]}, "ωB97M-V_chemical_potential_less_that_with_no_outer_waters_kJ_per_mol": -87.7}], "the_first_cluster's_B3LYP-D4_atoms_Å": "Rh 0.000 0.000 0.000; N -1.668 0.621 0.982; H -2.428 -0.056 0.868; H -1.504 0.736 1.987; H -1.995 1.521 0.615; O -1.070 -1.585 -0.744; O 0.973 1.673 0.676; O 1.711 -0.637 -1.017; O -0.579 1.182 -1.584; O 0.605 -1.113 1.600; H 0.163 -2.013 1.676; H 0.995 1.873 1.650; H 2.050 -1.539 -0.758; H -0.579 -2.460 -0.720; H -1.004 0.629 -2.286; H 0.420 -0.673 2.488; H 0.215 1.611 -2.036; H -1.264 -1.426 -1.706; H 1.900 1.742 0.321; H 1.572 -0.663 -2.013; O 0.172 -3.924 -0.663; H -0.029 -4.588 -1.340; H 1.147 -3.749 -0.702; O 1.409 4.633 -3.986; H 0.584 5.111 -3.802; H 1.459 4.598 -4.955; O 3.254 1.591 -0.687; H 3.050 0.640 -0.827; H 4.172 1.644 -0.380; O 0.128 -0.046 3.952; H -0.815 -0.054 4.177; H 0.365 0.903 3.836; O -0.453 -3.512 1.950; H -1.413 -3.476 2.084; H -0.331 -3.877 1.044; O 2.721 -3.063 -0.557; H 3.184 -3.234 0.277; H 3.380 -3.214 -1.280; O -1.279 -0.788 -3.276; H -0.358 -0.808 -3.639; H -1.895 -0.927 -4.010; O 1.526 2.155 -2.826; H 1.480 3.052 -3.238; H 2.260 2.173 -2.179; O 4.447 -3.351 -2.664; H 4.582 -4.278 -2.922; H 5.335 -3.027 -2.438; O 1.367 -0.495 -3.629; H 1.529 0.474 -3.636; H 2.113 -0.935 -4.112; O 0.988 2.452 3.249; H 1.859 2.704 3.597; H 0.428 3.237 3.367; O 3.368 -1.892 -4.800; H 3.798 -2.399 -4.073; H 4.081 -1.375 -5.203"}, {"species": "[Rh(NH₃)(OH)(H₂O)₄]²⁺", "spin": "singlet", "spins_tried": ["singlet"], "coordination_number": 6, "shape": "octahedral", "opposite_each_other": ["H₂O and H₂O", "H₂O and NH₃", "H₂O and OH"], "bonds_to_the_centre": [{"donor": "NH₃", "B3LYP-D4_lengths_Å": [2.025], "ωB97M-V_bond_orders": [0.52]}, {"donor": "OH", "B3LYP-D4_lengths_Å": [1.968], "ωB97M-V_bond_orders": [0.6]}, {"donor": "H₂O", "B3LYP-D4_lengths_Å": [2.054, 2.057, 2.108, 2.134], "ωB97M-V_bond_orders": [0.34, 0.34, 0.27, 0.24]}], "ωB97M-V_charges_e": {"Rh": 1.35, "NH₃": 0.37, "H₂O, on average": 0.2, "OH": -0.53}, "most_positive_proton": {"on": "O", "ωB97M-V_charge_e": 0.449, "B3LYP-D4_bond_length_Å": 0.975}, "ωB97M-V_levels_eV": {"highest filled": -10.009, "lowest empty": 0.064}, "ωB97M-V_dipole_D": 7.33, "ωB97M-V_SMD_solvation_energy_kJ_per_mol": -958.6, "CCSD_T1_diagnostic": 0.0186, "B3LYP-D4_zero_point_energy_kJ_per_mol": 408.2, "symmetry_number": 1, "searched": {"relaxations by the learned potential": 132, "constitutions ranked by DFT": 2, "forms that DFT began to relax": 6}, "B3LYP-D4_harmonic_wavenumbers_cm⁻¹": "39 61 83 109 121 137 147 158 168 181 192 196 216 224 242 385 400 443 450 523 568 582 602 637 666 727 740 786 806 814 834 989 1309 1572 1576 1586 1589 1599 1601 3425 3534 3537 3688 3697 3708 3724 3759 3765 3771 3783 3795", "B3LYP-D4_atoms_Å": "Rh 0.000 0.000 0.000; N 1.086 -1.694 0.230; H 1.819 -1.766 -0.484; H 0.495 -2.528 0.154; H 1.545 -1.722 1.147; O -0.744 -0.767 -1.758; O 1.425 0.854 -1.056; O -1.616 -0.917 1.049; O -1.148 1.743 -0.299; O 0.786 0.702 1.763; H -0.130 -0.579 -2.492; H -1.590 -0.354 -2.012; H 2.282 0.701 -0.627; H -1.498 -0.936 2.014; H -2.467 -0.468 0.901; H -0.597 2.459 -0.663; H -1.540 2.101 0.516; H 1.381 1.462 1.627; H 0.101 1.008 2.385", "its_clusters_with_outer_waters": [{"hydrogen_bonds_given_to_the_outer_waters": 8, "hydrogen_bonds_taken_from_them": 3, "ωB97M-V_charge_on_them_e": 0.51, "B3LYP-D4_bonds_to_the_centre_Å": {"NH₃": [2.032], "OH": [2.007], "H₂O": [2.048, 2.066, 2.084, 2.097]}, "ωB97M-V_chemical_potential_less_that_with_no_outer_waters_kJ_per_mol": -62.1}], "the_first_cluster's_B3LYP-D4_atoms_Å": "Rh 0.000 0.000 0.000; N 0.872 -1.834 0.089; H 1.185 -2.146 -0.835; H 0.223 -2.539 0.452; H 1.691 -1.822 0.705; O -1.313 -0.770 -1.397; O 1.249 0.545 -1.474; O -1.358 -0.603 1.480; O -0.889 1.882 -0.112; O 1.331 0.657 1.411; H -0.823 -0.949 -2.246; H -2.035 -0.109 -1.602; H 2.154 0.616 -1.135; H -1.060 -0.246 2.360; H -2.270 -0.239 1.314; H -0.263 2.618 -0.315; H -1.398 2.179 0.697; H 1.684 1.581 1.222; H 0.886 0.681 2.304; O -0.161 0.474 3.599; H -0.577 1.289 3.961; H 0.127 -0.079 4.366; O 0.628 -1.067 5.716; H 0.291 -1.976 5.667; H 1.592 -1.169 5.776; O -1.434 2.795 4.366; H -2.061 2.737 5.105; H -0.873 3.561 4.570; O 0.536 2.621 -3.035; H 0.788 1.846 -2.459; H -0.351 2.410 -3.362; O 0.463 -1.127 -3.360; H 0.945 -0.484 -2.766; H 0.327 -0.657 -4.197; O -4.271 1.986 -3.943; H -3.759 1.745 -4.732; H -4.389 2.947 -4.015; O -2.470 2.799 1.789; H -3.116 2.066 1.701; H -2.156 2.798 2.721; O -3.768 0.492 0.955; H -3.750 0.682 -0.013; H -4.592 0.013 1.129; O 0.478 4.171 -0.781; H 0.435 3.816 -1.702; H -0.386 4.595 -0.568; O 2.325 3.026 0.863; H 2.476 3.582 1.642; H 1.672 3.519 0.308; O -3.109 1.154 -1.617; H -2.426 1.792 -1.334; H -3.507 1.490 -2.458; O -1.944 5.077 0.194; H -2.237 4.313 0.738; H -2.673 5.242 -0.423"}], "run_times": ["a search by a learned potential (OrbMol-v2, with a cheap continuum), with single points and forces by B3LYP-D4 in C-PCM water in PySCF, 2 runs (19 to 20 atoms): 160 to 195 s each on 8 vCPUs (AMD EPYC, Intel Xeon).", "relaxation of the likeliest forms by B3LYP-D4 in C-PCM water, in PySCF, 2 runs (19 to 20 atoms): 214 to 506 s each on 8 vCPUs (AMD EPYC).", "a search by a learned potential (OrbMol-v2, with a cheap continuum), with single points by B3LYP-D4 in C-PCM water in PySCF (3 atoms): 18 s on 8 vCPUs (AMD EPYC).", "relaxation of the likeliest forms by B3LYP-D4 in C-PCM water, in PySCF (3 atoms): 17 s on 4 vCPUs (AMD EPYC).", "vibrations by B3LYP-D4 in C-PCM water, in PySCF (3 atoms): 5 s on 4 vCPUs (AMD EPYC).", "def2-TZVPD single points in PySCF, in four functionals in SMD water, and in ωB97M-V also in C-PCM and a vacuum, 8 runs (3 to 20 atoms): 11 to 627 s each on 4 vCPUs (AMD EPYC, Intel Xeon).", "vibrations by B3LYP-D4 in C-PCM water, in PySCF, 2 runs (19 to 20 atoms): 295 to 362 s each on 16 vCPUs (AMD EPYC).", "a search of outer waters by a learned potential (OrbMol-v2, with a cheap continuum), 2 runs (55 to 56 atoms): 1,002 to 1,091 s each on 32 vCPUs (AMD EPYC).", "relaxation with outer waters by B3LYP-D4 in C-PCM water, in PySCF, 2 runs (55 to 56 atoms): 758 to 1,258 s each on 16 vCPUs (AMD EPYC, Intel Xeon).", "vibrations with outer waters by B3LYP-D4 in C-PCM water, in PySCF, 4 runs (55 to 56 atoms): 1,524 to 2,074 s each on 32 vCPUs (AMD EPYC).", "def2-TZVPD single points in PySCF, in three functionals in SMD water, 2 runs (55 to 56 atoms): 1,071 to 1,386 s each on 16 vCPUs (AMD EPYC)."]}